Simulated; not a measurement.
{"formula": "Sn3GeO8", "space_group": "Immm", "property": "point defect", "of": {"defect": "O vacancy", "site": ["O", "8m", 0.2675, 0, 0.1874]}, "method": {"name": "r²SCAN supercell at one k-point, searched from several starting structures in PBEsol, corrected for its size, and set against HSE06's band edges, with the energies of the states that are stable or nearly so from a larger supercell of 252 atoms", "program": "VASP 6.6.1, with our DFT code for the band edges and the permittivity, and pydefect 0.10.1 for the correction", "known_error": "Seven anion vacancies' levels were 0.6 eV from measured ones on average; formation energies were 0.5 eV off for Schottky and Frenkel pairs, nearly all in halides, and a like calculation of neutral oxygen vacancies was 0.8 eV off; those tests had no larger supercell."}, "notes": ["An element's sites are numbered in the order in which the structure lists them. HSE06 often makes so wide a gap too narrow, by a few tenths of an eV or, in the widest, by over 2 eV, so levels may lie further from one edge or both than is given, and one just inside the true gap may be missed. The edges' error also passes into the formation energies of charged states, and of those with a shallow or localised carrier.", "The remaining notes are on the crystal's structure and ground state.", "The gap of an oxide of Zn, Cd, In or tetravalent Sn in r²SCAN is often half the real one."], "caution": "Some of these results are doubtful; see the notes after them.", "values": {"host_band_gap_eV": 2.88, "stable_charges": null, "transition_levels": [{"charges": "+2/+1", "above_valence_band_eV": null, "below_conduction_band_eV": null}], "formation_energy_with_fermi_level_at_valence_band_top_eV": {"+2": -3.2, "+1": null}, "formation_energy_with_fermi_level_in_mid_gap_eV": -0.33, "growth_for_these_energies": {"favours_the_defect": "most", "chemical_potentials_from_elements_at_0_K_eV": {"O": -2.73}, "in_equilibrium_with": ["the phases into which the crystal would decompose, in its place", "elemental Ge", "solid SnO₂ from the Materials Project"]}, "opposite_growth": {"chemical_potentials_from_elements_at_0_K_eV": {"O": -1.1}, "in_equilibrium_with": ["the phases into which the crystal would decompose, in its place", "O₂ gas at 1000 K and 1 bar"], "adds_to_formation_energy_eV": 1.63}}, "structure": {"cell": {"a": 6.239, "b": 6.609, "c": 6.627}, "sites": [["Sn", "2a", 0, 0, 0], ["Sn", "4f", 0.2494, 0.5, 0], ["Ge", "2b", 0, 0.5, 0.5], ["O", "4g", 0, 0.3028, 0], ["O", "4h", 0, 0.2028, 0.5], ["O", "8m", 0.2675, 0, 0.1874]], "relaxed_in": "r²SCAN", "starting_structure": "an ordered model of a disordered alloy, made by putting other elements into a structure from the Materials Project or the Crystallography Open Database and relaxing it with the learned potential PET-OMat"}, "ground_state": {"method": "r²SCAN", "program": "our DFT code", "energy_above_hull_meV_per_atom": 35, "magnetic_order": "none"}, "notes_on_the_results": {"notes": ["Charges from +2 to 0 were calculated, in a supercell of 96 atoms whose images lie 11.2 Å apart. There, at one mean-value k-point, away from Γ, VASP relaxed 19 defect structures with PBEsol, and then, with r²SCAN, the best at each charge that the defect held. A relaxation stops, often at its first step in the second functional, once it is predicted to gain under 4 meV more in the first or 8 meV in the second, and that gain is counted. One that runs out of steps may have up to 50 meV left. The size correction (after Kumagai and Oba) uses a static permittivity of 10.2 to 13.8 by axis. Each of three sites of O had its own search through the charges. The numbers here are for the site O3, on which the defect costs least in r²SCAN, to within 0.1 eV, in mid-gap.", "Aligned by the mean electrostatic potential, HSE06's valence-band top lies 0.90 eV below r²SCAN's, and its conduction-band bottom 0.19 eV above r²SCAN's, whose gap is 1.78 eV with the supercell's settings. These values leave out spin–orbit coupling, which hardly changes the ground state's gap. Unless it is said below, a deep level stays put while those edges move, so its depth changes by that edge's shift.", "With r²SCAN, VASP also relaxed the states that are stable or nearly so in a larger supercell, of 252 atoms whose images lie 14.6 Å apart, and corrected them likewise. That changed their energies by −0.08 eV at +2 and −0.02 eV at 0. The results include those changes, while the structures and any other state's energy are the first cell's. Counting from the valence-band top, the first cell alone gave (+2/0) unsettled at 2.47 eV.", "The level (+2/+1) isn't settled: at a charge of +1, the search for a trapped electron found only one that has at most a quarter of its orbital on any one atom, and whose depth this method can't give. Such a carrier can still be a small polaron that one atom shares with its neighbours. By r²SCAN or r²SCAN+rVV10, with the self-interaction taken out, most that we examined had over two thirds of their orbital on seven atoms. Whatever that state's energy, the charges +2 and 0 cross 2.50 eV above the valence-band top and 0.38 eV below the conduction-band bottom.", "At a charge of +2, its nearest Ge (at first 1.91 Å away) moves about 0.25 Å outwards, and its 2 nearest Sn (at first 2.08 Å away) move about 0.25 Å outwards. At a charge of 0, its nearest Ge (at first 1.91 Å away) moves about 0.2 Å outwards, and its 2 nearest Sn (at first 2.08 Å away) move about 0.2 Å inwards.", "These energies put the crystal 35 meV per atom above its competing phases of other formulas, so it is taken as level with them, which narrows the chemical potentials' range or fixes them.", "No run was made at a negative charge, since the search stops where PBEsol shows no level of the defect's own for more electrons, so such a state isn't ruled out.", "The levels on the other sites are only for information, and are from r²SCAN's energies in the first supercell, counted from HSE06's valence-band top. On O2 it costs 0.35 eV more in mid-gap, and has (+2/+1) at 2.06 eV; (+1/0) at 2.09 eV. On O1 it costs 0.68 eV more in mid-gap, and has (+2/+1) at 1.95 eV; (+1/0) at 2.06 eV.", "These further numbers aren't settled. A state at a charge of +1 isn't counted, since a carrier might trap itself more deeply. If it is counted, then by r²SCAN's own states, at +2, +1 and 0, the metastable (+2/+1) lies 0.28 eV below the conduction-band bottom. At a charge of +1 the search for a trapped electron found one that is bound by 0.66 eV, but only 24% of it lies on its leading atom. The distortion that traps the electron costs 1.10 eV, so that its light would peak at 1.11 eV.", "Whether a charge more negative than +1 is stable isn't known, since that turns on an energy that this method can't give.", "These numbers aren't settled, and are only for information. The charges that came out stable are +2 and 0. With the Fermi level at the valence-band top, the formation energy came out at −0.41 eV or less at a charge of +1 and 1.79 eV at 0. A bound isn't a run's energy, but that of the next charge with a weakly bound carrier added. Counted from the valence-band top, the runs put the level (+2/0) at 2.50 eV.", "O₂ is taken as no richer than at 1000 K and 1 bar, and all else is at 0 K. With the Fermi level less than 1.60 eV above the valence-band top its energy is below zero, so it would form until it had pushed the Fermi level back."]}, "run_times": {"this_property": ["Our DFT code, r²SCAN single point (12 atoms, 4×4×4 k-mesh): 4 s on 4 vCPUs (AMD EPYC).", "Our DFT code, HSE06 single point (12 atoms, 4×4×4 k-mesh): 16 s on 16 vCPUs (AMD EPYC).", "Our DFT code, r²SCAN single point with band energies (12 atoms, 5×5×5 k-mesh, bands at 4 k-points): 7 s on 4 vCPUs (AMD EPYC).", "Our DFT code, r²SCAN DFPT Γ-point phonons, permittivity and Born charges with their ground state (12 atoms, 108 k-points, further k-points of its own for the field's response): 29 s on 16 vCPUs (AMD EPYC).", "pydefect, finite-size charge corrections, 25 runs: 2 to 5 s each on 4 vCPUs, summing to 72 s.", "Its runs, timed or not, include those on the perfect crystal, and any on an element, but not those behind its hull of competing phases."]}}